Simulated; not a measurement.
{"material": "amorphous In₉₄Ga₆ oxide", "family": "amorphous oxide semiconductors", "design": {"base": "In", "second": "Ga", "second_percent": 6, "third": null, "third_percent": 0, "fourth": null, "fourth_percent": 0}, "nominal_atomic_percent": {"Ga": 2.4, "In": 37.6, "O": 60.0}, "method": "The learned potential PET-MAD-S 1.6 cooled 6 melts of about 100 atoms (starting temperature 3200 to 3600 K) at 71 to 240 K/ps, with its pressure corrected to DFT's, to 45% of their starting temperature, and then to 300 K in a few ps. r²SCAN+rVV10 then relaxed each glass's atoms and volume at 0 K. Springs kept the hot anions from pairing. So fast a quench leaves more disorder than a real glass has, and the composition may really crystallise or unmix. VASP then calculated the cells in r²SCAN+rVV10 at one k-point, without spin. A cell counts as relaxed if no force is over 0.15 eV/Å. A learned potential proposes how the ions follow a strain or a field, and directions in which it slides are pinned. That can leave one cell's modulus a fifth too high. The moduli are Voigt's averages, an upper bound. Neighbours are counted within 1.32 times the cation's usual distance to its three nearest anions, and their means are over the cations. The mean bond length averages each kind of bond's median. The formation energy is from the elements' crystals and molecules, whose runs had their own cutoff and k-meshes, with no correction. The electrons' responses are plain r²SCAN's. ε∞ is from our DFT code, by perturbation theory on a 3×3×3 mesh, with the cells as VASP had relaxed them. The ions' part of κ is VASP's, with Born charges from a finite field at one k-point. The spectrum is VASP's, of independent electrons on a 3×3×3 mesh, with the empty bands raised by HSE06's shift. Tauc's line is fitted where α is 30,000 to 200,000 per cm, and no gap is given where it ends well below the cells' lowest transitions. The index is at 633 nm, from our DFT code's ε∞, with that spectrum's dispersion.", "check_against_measurements": {"summary": "Against measurements on dense films and bulk glasses of oxides and oxynitrides, this method's mean error, and its root-mean-square error in a change, were: density 1% low and 5% (45 cases); Young's modulus 18% low and 21% (29 cases); index 1% high and 3% (34 cases); dielectric constant κ 3% low and 37% (76 cases); Tauc gap 13% low and 23% (31 cases, and 1 with no value). Over amorphous materials of all sorts, they were 1% high and 2% for 50 bond lengths, and 1% high and 13% for 53 coordination numbers. No formation energy or thermal conductivity was compared. Those cases had ε∞ from VASP's finite field at one k-point, so the index and κ with our DFT code's ε∞ haven't been compared with measurements.", "properties": {"density": {"bar": "met", "least_change_taken_as_resolved": "12%"}, "Young's modulus": {"bar": "missed, with an error in a change of 21% (23% among films), against a bar of 11% and 64% for predicting no change", "least_change_taken_as_resolved": "26%"}, "refractive index": {"bar": "missed, with an error in a change of 4.1% among films, against a bar of 3.5% and 19% for predicting no change", "least_change_taken_as_resolved": "7%"}, "dielectric constant κ": {"bar": "missed, with an error in a change of 37% (45% among films), against a bar of 15% and 90% for predicting no change", "least_change_taken_as_resolved": "57%"}, "mean bond length": {"bar": "missed, with an error in a change of 2.7% among films, against a bar of 2% and 22% for predicting no change", "least_change_taken_as_resolved": "4%"}, "mean coordination number": {"bar": "missed, with an error in a change of 13% (15% among films), against a bar of 10% and 69% for predicting no change", "least_change_taken_as_resolved": "17%"}}}, "density_g_per_cm3": {"mean": 6.721, "standard_error": 0.021, "cells": 6}, "youngs_modulus_gpa": {"mean": 101.47, "standard_error": 3.515, "cells": 6}, "refractive_index": {"mean": 2.206, "standard_error": 0.007, "cells": 4}, "static_dielectric_constant": {"mean": 15.281, "standard_error": 0.473, "cells": 4}, "mean_coordination": {"mean": 5.462, "standard_error": 0.029, "cells": 6}, "mean_bond_length_angstrom": {"mean": 2.141, "standard_error": 0.003, "cells": 6}, "formation_energy_ev_per_atom": {"mean": -1.776, "standard_error": 0.007, "cells": 6}, "reuss_lower_bound_on_youngs_modulus_gpa": 90.676, "neighbours": {"Ga": {"O": {"number": 4.286, "median_distance_angstrom": 1.869}}, "In": {"O": {"number": 5.535, "median_distance_angstrom": 2.154}}, "O": {"Ga": {"number": 0.167, "median_distance_angstrom": 1.869}, "In": {"number": 3.475, "median_distance_angstrom": 2.154}}}, "notes_on_the_results": {"remarks": ["2 of the 6 melts showed Bragg peaks at first, and ended amorphous only when cooled again, faster.", "HSE06's highest filled and lowest empty levels at Γ, which may be a defect's, lie 2.21, 1.94, 1.91, 2.09 eV apart in the cells. It puts the six levels on each side of the gap 1.06 eV further apart, on average, than r²SCAN does.", "No Tauc gap is given, since the fitted line ends below the cells' lowest transitions.", "The cells' own indices are 2.199, 2.207, 2.226, 2.192, and those cells' mean density is 6.709 g/cm³.", "These cells' mean spectrum absorbs at the index's wavelength (α is about 2,000 cm⁻¹), so that figure is the real part."]}, "run_times": ["melt and quench on the learned potential PET-MAD-S 1.6, 4 runs (100 atoms): 2,863 to 4,671 s each on 16 vCPUs (AMD EPYC, Intel Xeon).", "r²SCAN response to a field in our DFT code, 4 runs (100 atoms): 28 to 38 s each on one H100."]}